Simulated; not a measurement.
{"formula": "Sc6Sn2O", "space_group": "Fm-3m", "property": "a calculation that gave no result", "of": {"calculation": "magnetocrystalline anisotropy", "settings": {"functional": "r2SCAN", "self-consistent": false}}, "method": {"name": "magnetocrystalline anisotropy, for the crystal as relaxed in r²SCAN", "program": "dft"}, "notes": ["The remaining notes are on the crystal's structure and ground state.", "r²SCAN can give a metal moments that are too large, or that the real one lacks, and can choose the wrong order."], "caution": "The crystal's structure or ground state is in some doubt; see the notes after the results.", "structure": {"cell": {"a": 8.956}, "sites": [["Sc", "24e", 0.2514, 0, 0], ["Sn", "8c", 0.25, 0.25, 0.25], ["O", "4a", 0, 0, 0]], "relaxed_in": "r²SCAN", "starting_structure": "a calculated one from the Alexandria database"}, "ground_state": {"method": "r²SCAN", "program": "dft", "energy_above_hull_meV_per_atom": 47, "magnetic_order": "ferromagnetic"}, "notes_on_the_results": {"notes": ["No orbital moments are given, since the spins' response to spin–orbit coupling could not be solved. By its cubic symmetry the crystal has no anisotropy of second order.", "The remaining notes are on the crystal's structure and ground state.", "Another structure of this formula, one from Alexandria in space group P-3m1, lies 41 meV per atom below the crystal."]}, "run_times": {"this_calculation": ["r²SCAN single point with force-theorem magnetic anisotropy, stopped by an error (9 atoms, 6×6×6 k-mesh, spin-polarised): 13 s on 16 vCPUs (AMD EPYC)."]}}